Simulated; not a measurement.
{"formula": "LiTlThS3", "space_group": "Cmcm", "property": "relaxed structure and formation energy", "method": {"name": "r²SCAN+rVV10", "program": "our DFT code"}, "notes": ["A learned potential took the relaxation's first steps, and DFT finished it. No distortion of lower symmetry was looked for, except any that an order of spins or orbitals brings, so the crystal may be unstable against one.", "The values with spin–orbit coupling rest on a further run, with no atom moved. All the others leave it out. In our tests on ThN and ThTe, the coupling raised the formation energy by 0.01 eV per atom in our DFT code, but by 0.06 and 0.03 in VASP.", "The hull is built from a list of measured and predicted phases of these elements, in the same method. Most of those were relaxed by a learned potential and then loosely by DFT, which in a few left the potential's cell as it was.", "In our tests the cohesive energies of Th to Cm missed by up to 1 eV per atom.", "Without spin–orbit coupling, which lowers free atoms of Tl, Pb, Bi and Po, the cohesive energy is too high.", "A label such as S1 counts that element's sites, in the structure's order.", "The formation energy is relative to bcc Li, hcp Tl, fcc Th and orthorhombic S₈.", "Our list of phases has no other structure of this formula, so none was compared.", "Thorium has no stable isotope, so this crystal is radioactive.", "The gap in r²SCAN+rVV10 is typically 20 to 30% too narrow, by our tests."], "values": {"formation_energy_eV_per_atom": -1.612, "energy_above_hull_meV_per_atom": 45, "cohesive_energy_eV_per_atom": 4.87, "band_gap_eV": 2.73, "gap_is_direct": false, "least_direct_gap_eV": 2.97, "density_g_per_cm3": 5.95, "volume_Å3_per_atom": 25.11, "magnetic_order": "none", "formation_energy_with_spin_orbit_eV_per_atom": -1.583, "band_gap_with_spin_orbit_eV": 2.65, "least_direct_gap_with_spin_orbit_eV": 2.91, "dimensions_of_bonding": 3, "is_polar": false, "nearest_neighbours_Å": {"Li–S": 2.39, "Th–S": 2.78, "Tl–S": 3.21}, "neighbours": {"Li": "4 S (2 at 2.39 and 2 at 2.47 Å), 4 Th at 3.48 Å and 2 Tl at 3.57 Å [LiS₄ tetrahedron, angles 105 to 124°]", "Tl": "8 S (2 at 3.21, 4 at 3.46 and 2 at 3.60 Å) and 2 Li at 3.57 Å [1 more S at 4.22 Å]", "Th": "6 S (4 at 2.78 and 2 at 2.80 Å) [ThS₆ octahedron, angles 82 to 98°]", "S1": "2 Li at 2.47 Å (115° apart), 2 Th at 2.80 Å and 2 Tl at 3.21 Å", "S2": "1 Li at 2.39 Å, 2 Th at 2.78 Å and 3 Tl (2 at 3.46 and 1 at 3.60 Å)"}, "lowest_mixture_of_other_formulas": [{"formula": "ThS2", "space_group": "Pnma", "share_of_atoms": 0.375, "formation_energy_eV_per_atom": -2.329, "structure_is_from": "the Materials Project"}, {"formula": "Tl4ThS4", "space_group": "C2/m", "share_of_atoms": 0.375, "formation_energy_eV_per_atom": -1.082, "structure_is_from": "Alexandria"}, {"formula": "Li2S", "space_group": "Fm-3m", "share_of_atoms": 0.25, "formation_energy_eV_per_atom": -1.511, "structure_is_from": "the Materials Project"}], "energy_above_that_mixture_meV_per_atom": 45}, "structure": {"cell": {"a": 4.18, "b": 13.298, "c": 10.841}, "sites": [["Li", "4c", 0, 0.4547, 0.25], ["Tl", "4c", 0, 0.7369, 0.25], ["Th", "4a", 0, 0, 0], ["S", "4c", 0, 0.0542, 0.25], ["S", "8f", 0, 0.3699, 0.0552]], "relaxed_in": "r²SCAN+rVV10", "before_relaxation": {"source": "a calculated one from the Open Quantum Materials Database", "space_group": "Cmcm", "cell": {"a": 4.185, "b": 13.623, "c": 10.879}, "sites": [["Li", "4c", 0, 0.4529, 0.25], ["Tl", "4c", 0, 0.733, 0.25], ["Th", "4a", 0, 0, 0], ["S", "4c", 0, 0.0514, 0.25], ["S", "8f", 0, 0.3724, 0.0539]]}}, "notes_on_the_results": {"notes": ["Through its 4 S, Li shares edges with 3 Tl and 4 Th, and corners with 2 Li (Li–S–Li 115°) and 4 Tl. Through its 8 S, Tl shares faces with 2 Tl, edges with 3 Li, 4 Tl and 6 Th, and corners with 4 Li and 4 Th. Through its 6 S, Th shares edges with 4 Li, 6 Tl and 2 Th, and corners with 4 Tl and 2 Th (Th–S–Th 150°).", "No moments survive from a start with parallel spins.", "The band gap is indirect, from Γ to the zone-boundary point k = (0, 1, 0). The least direct gap lies at a point near k = (0, 0.83, 0). Here k is in the reciprocal axes of the conventional cell."], "on_the_method": {"known_error": "On compounds with a large volume per atom in our tests, it missed measured formation enthalpies by 0.06 eV per atom and volumes by 1.7% on average. Its competing phases and elements may have used any of our builds. Put on one zero, their energies agreed within 0.13 meV per atom in nine of ten, but about one magnetic run in fifty ended in another state."}}, "run_times": {"relaxation_and_ground_state": ["The learned potential PET-MAD, first guess at the structure, which DFT may not use (12 atoms): 10 s on 4 vCPUs (AMD EPYC).", "Our DFT code, r²SCAN+rVV10 single point, 2 runs (12 atoms): 18 s (24 k-points) and 32 s (48 k-points, spin-polarised) on 4 vCPUs (Intel Xeon).", "Our DFT code, r²SCAN+rVV10 relaxation, 2 runs (12 atoms): 7 s (144 k-points, 2 steps) and 16 s (48 k-points, 7 steps) on 16 vCPUs (Intel Xeon).", "Our DFT code, r²SCAN+rVV10 single point with band energies (12 atoms, 48 k-points, bands at 52 k-points): 7 s on 16 vCPUs (Intel Xeon).", "Our DFT code, r²SCAN+rVV10 single point with band energies, 2 runs (12 atoms, 48 k-points): 15 s (bands at 8 k-points) and 25 s (bands at 16 k-points) on 4 vCPUs (Intel Xeon).", "Our DFT code, r²SCAN+rVV10+SOC single point with band energies (12 atoms, 24 k-points, bands at 13 k-points): 11 s on 16 vCPUs (Intel Xeon).", "Together these used 18 vCPU-minutes."]}}